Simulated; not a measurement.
{"formula": "Mg6GaBi", "space_group": "Amm2", "property": "plasma frequency and Fermi velocity", "method": {"name": "r²SCAN", "program": "The DFT code and BoltzTraP2 26.3.1", "known_error": "In our tests on 28 metals, its plasma frequencies missed the measured ones by 13% in the median and were mostly too high, most of all in the magnets Fe and FeSn, at 1.7 and 2.6 times the measured."}, "notes": ["BoltzTraP2 interpolated the bands from 1331 irreducible k-points. The sums over the Fermi surface are at 300 K, without spin–orbit coupling. The plasma frequency is Drude's, unscreened. All electrons are taken to have one mean free path λ, which isn't calculated. Correlations that make electrons heavier are left out."], "values": {"plasma_frequency_eV": 5.26, "rms_fermi_velocity_1e5_m_per_s": 8.21, "resistivity_times_mean_free_path_1e-16_ohm_m2": 15.3, "lowest_plasma_frequency_eV": 4.99, "highest_plasma_frequency_eV": 5.67, "resistivity_times_mean_free_path_along_best_axis_1e-16_ohm_m2": 13.8, "resistivity_times_mean_free_path_along_worst_axis_1e-16_ohm_m2": 16.8}, "structure": {"cell": {"a": 5.186, "b": 6.194, "c": 11.259}, "sites": [["Mg", "2a", 0, 0, 0], ["Mg", "2b", 0.5, 0, 0.1654], ["Mg", "4d", 0, 0.2472, 0.2478], ["Mg", "4e", 0.5, 0.2444, 0.423], ["Ga", "2a", 0, 0, 0.4696], ["Bi", "2b", 0.5, 0, 0.674]], "relaxed_in": "r²SCAN", "starting_structure": "a calculated one from the Materials Project"}, "ground_state": {"method": "r²SCAN", "program": "dft", "energy_above_hull_meV_per_atom": 127, "magnetic_order": "none"}, "notes_on_the_results": {"notes": ["The plasma frequency is 5.67 eV along c, 5.11 along a and 4.99 along b, with a root mean square of 5.26. On their own k-mesh, these sums have 0.36 states per eV and atom at the Fermi level.", "The resistivity times λ is 13.8 × 10⁻¹⁶ Ω m² along c, 15.6 along a and 16.8 along b, with a harmonic mean of 15.3."]}, "run_times": {"this_property": ["r²SCAN single point with band energies (8 atoms, 240 k-points, bands at 80 k-points): 27 s on 4 vCPUs (Intel Xeon).", "r²SCAN single point with band energies, 6 runs (8 atoms, 240 k-points): from 12 s (bands at 195 k-points) to 37 s (bands at 320 k-points) on 16 vCPUs (Intel Xeon), summing to 2.8 min.", "BoltzTraP2, band interpolation and Boltzmann transport, 4 runs (8 atoms, 6 bands): from 10 s (80 irreducible k-points) to 17 s (1,331 irreducible k-points) on 4 vCPUs (AMD EPYC), summing to 50 s.", "Together these used 49 vCPU-minutes."]}}